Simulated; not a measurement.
{"formula": "Y8Se3S4", "space_group": "C2/m", "property": "Bader charges", "method": {"name": "r²SCAN, with Bader's analysis of the density", "program": "our DFT code", "known_error": "In our tests on over 100 crystals, our DFT code's and VASP's mean charges of an element differed by 0.01 e in the median, and by about 0.3 e at most, in perchlorates, where our DFT code's match a calculation with all the electrons."}, "notes": ["Sites are numbered by element in the order of the structure's list, and are given only where an element's atoms differ by 0.05 e or more.", "A Bader charge is not an oxidation state: in a salt it's usually smaller, and in an alloy it also counts how the atoms share the space.", "Our own script averages the atoms' charges, and gives any maximum of the density on a bond between two like atoms of a non-metal or metalloid to those atoms.", "Electrons between the atoms, as in an electride, count as an atom's unless the density has a maximum there."], "values": {"mean_charges_e": {"Y": 1.55, "Se": -1.72, "S": -1.81}, "charges_of_unlike_sites_e": {"Y1": 1.72, "Y2": 1.5, "Y3": 1.48, "Y4": 1.5, "Se1": -1.63, "Se2": -1.76, "S1": -1.96, "S2": -1.78, "S3": -1.75}, "mean_basin_volumes_Å3": {"Y": 18.4, "Se": 31.3, "S": 27.9}}, "structure": {"cell": {"a": 11.21, "b": 11.224, "c": 7.911, "beta": 134.87}, "sites": [["Y", "4g", 0, 0.2611, 0], ["Y", "4h", 0, 0.2437, 0.5], ["Y", "4i", 0.2521, 0, 0.5171], ["Y", "4i", 0.2527, 0, 0.99], ["Se", "2a", 0, 0, 0], ["Se", "4f", 0.25, 0.25, 0.5], ["S", "2b", 0, 0.5, 0], ["S", "2c", 0, 0, 0.5], ["S", "4e", 0.25, 0.25, 0]], "relaxed_in": "r²SCAN", "starting_structure": "a calculated one from the Alexandria database"}, "ground_state": {"method": "r²SCAN", "program": "our DFT code", "energy_above_hull_meV_per_atom": 27, "magnetic_order": "none"}, "run_times": {"this_property": ["Our DFT code, r²SCAN single point with Bader charges (15 atoms, 300 k-points): 23 s on 16 vCPUs (AMD EPYC)."]}}